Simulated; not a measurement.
{"step": "SiIN(CH3)2* → SiN(CH3)2* + I*", "face": "HfSi(210)", "about": "Part of a network of reactions for the thermal atomic layer deposition of HfSi on itself. The slab was cut from the crystal at rev-vdW-DF2's lattice (a = 6.878, b = 3.778, c = 5.234 Å), and is 6.0 Å thick, with its lowest 42% of atoms held and Si outermost. In rev-vdW-DF2 it had the lowest surface energy of 39 endings of 9 low-index faces that aren't polar, each in its smallest cell, at chemical potentials midway between those of the film's equilibria with its two neighbouring solids. In rev-vdW-DF2's tests of this slab with Cl, CO and an adatom, a finer k-mesh than the energies' moved an energy of adsorption by up to 0.004 eV (0.2%), a wider cell (where the site was the same) by 0.009 eV (0.5%), and more held layers by 0.07 eV (4.1%), where the percentages are of those energies' mean size.", "method": "Plane-wave PAW DFT in our DFT code. rev-vdW-DF2 made the structures and vibrations, from starts that learned potentials proposed, and r²SCAN+rVV10, optB88-vdW and RPBE are single points on those structures. optB88-vdW is close kin to rev-vdW-DF2, so their agreement shows little, and RPBE has no dispersion, so it binds large fragments too weakly. A star marks what is adsorbed. Each fragment is alone in its cell on a clean face, where a film that grows is crowded and rough. Energies are electronic, with no zero-point energy unless they say so. The slab is Hf24Si24, with its lowest 20 atoms held, in a cell of 1.07 nm² by 22.5 Å, with a dipole correction. Its k-mesh is 2×2 shifted for structures and 3×3 for energies, which are extrapolated from a Gaussian smearing of 0.2 eV. Each energy had a search for lower electronic states. rev-vdW-DF2's also tested for a magnet, and the other methods have spin only where it found one. Wavenumbers are with the slab held still, so by the reduced mass the stretch of a bond to one of its atoms is too low, by up to about half where that atom is much the lighter. Reactants and products are each at their lowest found, and apart, from runs that aren't among those timed here. Atoms count as bonded within 1.22 times the sum of their covalent radii plus 0.1 Å, and hollows of different stacking aren't told apart.", "search": "The learned potential PET-MAD began 18 scans and 40 guesses with the bonds half made, and refined the lowest, which it also tried at 24 other places. Another learned potential climbed from 32 copies of the lowest tops. DFT tried 3 of the lowest paths, and a lower one may exist. Moves between sites and conformers are taken to be faster than the step. One calculator jumped between all these structures, which is the likely cause of any warning on its trajectory's energy.", "known_errors": ["Against 15 barriers of small molecules on Ru, Rh, Ir and NiAl, derived from measurements (three are those of functionals that match molecular beams, one of them RPBE), the mean absolute error was 0.41 eV (46% of the mean size) in rev-vdW-DF2, 0.50 (55%) in r²SCAN+rVV10, 0.35 (39%) in optB88-vdW and 0.16 (18%) in RPBE. On average rev-vdW-DF2 put the 7 from the gas 0.56 eV (77%) too low, the 5 splittings on the surface 0.29 eV (31%) too low and the 3 recombinations 0.28 eV (22%) too high. In rev-vdW-DF2, 29 differences between them of over 0.2 eV (0.87 on average) were 58% off, and 86% had the right sign. So rev-vdW-DF2 missed our pass mark (0.2 eV and 25%, with differences under 50% off and 85% right in sign). RPBE met it. Trends between faces are barely tested. No measured case had a halogen, a precursor or a large ligand, or was on Mo or a silicide.", "A random 162 steps were searched again on PET-MAD alone, about three times as hard and from another seed. In rev-vdW-DF2 its top was over 0.1 eV lower (about 14% of a typical barrier) in 24, and that much higher in 11. Only 10 of the lower ones were converged saddles that lead to the products, and those were at most 0.5 eV lower.", "As a test of the program alone, VASP made r²SCAN+rVV10 single points on the same structures for 1099 steps of smaller fragments without spin. Its barriers differed from our DFT code's by a mean 0.004 eV (0.6% of their mean size), and by at most 0.03."], "outcome": "In DFT a rough band between a minimum of the reactants and one of the products showed no saddle above both, so the top is the highest minimum on it.", "top_above_the_reactants_eV": {"rev-vdW-DF2": 0.16, "r²SCAN+rVV10": 0.15, "optB88-vdW": 0.13, "RPBE": 0.13, "range": "0.03 eV, 21% of their mean size (0.03 eV without RPBE)"}, "reaction_energy_eV": {"rev-vdW-DF2": -0.17, "r²SCAN+rVV10": -0.19, "optB88-vdW": -0.23, "RPBE": -0.28, "range": "0.11 eV, 51% of their mean size (0.06 eV without RPBE)", "signs": "agree"}, "rates": {"about": "By transition-state theory, at kT/h over the highest in free energy of the top and the two sides, with no tunnelling, diffusion or count of equivalent paths. Where two fragments meet, a constant is per site, and is to be multiplied by both coverages. The adsorbate's atoms vibrate harmonically on a rigid slab, with imaginary modes and those under 50 cm⁻¹ raised to that, which understates the entropy of what is loosely bound.", "°C": [200, 300, 400], "forward": {"rev-vdW-DF2_zero_point_change_to_the_top_eV": 0.0, "rev-vdW-DF2_prefactor_over_the_top_at_300_°C_per_s": "8.8e+12", "log10_rate_constant_per_s": {"rev-vdW-DF2": [11.2, 11.6, 11.9], "r²SCAN+rVV10": [11.3, 11.6, 11.9], "optB88-vdW": [11.5, 11.8, 12.1], "RPBE": [11.5, 11.8, 12.1], "range": [0.3, 0.2, 0.2], "range_without_RPBE": [0.3, 0.2, 0.2]}}, "backward": {"rev-vdW-DF2_zero_point_change_to_the_top_eV": 0.0, "rev-vdW-DF2_prefactor_over_the_top_at_300_°C_per_s": "1.2e+13", "log10_rate_constant_per_s": {"rev-vdW-DF2": [9.6, 10.3, 10.8], "r²SCAN+rVV10": [9.4, 10.1, 10.6], "optB88-vdW": [9.2, 9.9, 10.5], "RPBE": [8.6, 9.5, 10.1], "range": [1.0, 0.8, 0.7], "range_without_RPBE": [0.4, 0.4, 0.3]}}}, "in_rev-vdW-DF2": {"apart": {"SiIN(CH3)2*": "N to 1 Hf; Si to 2 Hf and 1 Si; I to 1 Hf", "SiN(CH3)2*": "N to 1 Hf; Si to 2 Hf and 1 Si", "I*": "I to 1 Hf"}, "along_the_path": {"before": {"eV_against_the_top_on_the_structures_mesh": -0.14, "parting_Si10–I11_Å": 2.76, "bonded": "N to 1 Hf; Si to 2 Hf and 1 Si; I to 1 Hf"}, "top": {"eV_against_the_top_on_the_structures_mesh": 0.0, "parting_Si10–I11_Å": 3.98, "bonded": "N to 1 Hf; Si to 3 Hf and 1 Si; I to 1 Hf"}, "after": {"eV_against_the_top_on_the_structures_mesh": 0.0, "parting_Si10–I11_Å": 3.98, "bonded": "N to 1 Hf; Si to 3 Hf and 1 Si; I to 1 Hf"}}, "at_the_top": {"bonds_to_the_slab_Å": {"N5–Hf(s)": [2.36], "Si10–Si(s)": [2.43], "Si10–Hf(s)": [2.63, 2.89, 2.98], "I11–Hf(s)": [2.83]}, "own_bonds_Å": {"C1–N5": 1.48, "N5–C6": 1.49, "N5–Si10": 1.87}, "bader_charge_e": -0.99, "bader_charges_e": {"C1": 0.3, "N5": -1.39, "C6": 0.27, "Si10": 0.3, "I11": -0.56}, "work_function_eV": {"clean": 4.4, "with_it": 4.35}, "d_band_centre_of_the_bonded_atoms_when_clean_eV": 1.4, "largest_move_of_a_slab_atom_Å": 0.36, "wavenumbers_cm-1": "21 35 89 102 116 137 174 196 232 252 275 295 344 427 534 882 1003 1075 1085 1129 1195 1380 1403 1413 1427 1438 1445 2894 2906 2958 2972 2990 3016", "structure_Å": "C1 0.00 0.00 2.51; H2 0.32 -0.53 3.42; H3 -0.80 0.71 2.77; H4 -0.40 -0.75 1.81; N5 1.14 0.72 1.90; C6 1.68 1.67 2.92; H7 1.87 1.14 3.88; H8 2.61 2.12 2.57; H9 0.94 2.46 3.10; Si10 2.52 -0.33 1.20; I11 3.79 -3.85 2.54; Hf(s) 1.02 1.66 -0.26; Si(s) 1.50 -0.86 -0.95; Hf(s) 4.00 0.38 -0.85; Hf(s) 3.36 -2.89 -0.08"}}, "run_times": ["a search for a fragment's poses with the learned potential PET-MAD (59 atoms): 459 s on 16 vCPUs (AMD EPYC).", "a search for a step's saddles with the learned potential PET-MAD (59 atoms): 356 s on 16 vCPUs (AMD EPYC).", "rev-vdW-DF2 search for a saddle and its ends in our DFT code, with the learned potential PET-MAD choosing the steps, 2 runs (59 atoms): 340 to 1,098 s each on 16 vCPUs (AMD EPYC, Intel Xeon).", "rev-vdW-DF2 relaxation of a slab in our DFT code (48 atoms): 69 s on 16 vCPUs (Intel Xeon).", "rev-vdW-DF2 single point on a slab in our DFT code, with a search for lower electronic states, 3 runs (48 to 59 atoms): 25 to 353 s each on 16 vCPUs (AMD EPYC, Intel Xeon).", "r²SCAN+rVV10 single point on a slab in our DFT code, with a search for lower electronic states, 2 runs (48 to 59 atoms): 90 to 111 s each on 16 vCPUs (AMD EPYC).", "optB88-vdW single point on a slab in our DFT code, with a search for lower electronic states, 2 runs (48 to 59 atoms): 45 to 50 s each on 16 vCPUs (AMD EPYC).", "RPBE single point on a slab in our DFT code, with a search for lower electronic states, 2 runs (48 to 59 atoms): 24 to 85 s each on 16 vCPUs (AMD EPYC, Intel Xeon).", "searches for saddles and their ends with a learned potential, and not DFT (59 atoms): 27 s on one shared H100.", "rev-vdW-DF2 force constants of an adsorbate by finite differences in our DFT code, 2 runs (59 atoms): 469 to 614 s each on 16 vCPUs (AMD EPYC, Intel Xeon)."]}